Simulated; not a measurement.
{"material": "amorphous SiO₂/largely crystalline HfO₂ with an oxide layer of 75% Be and 25% Th", "family": "dipole layers between amorphous silica and largely crystalline hafnia", "design": {"dopant": "Be", "codopant": "Th", "share": 25}, "added_cations_1e14_per_cm2": {"Be": 5.44, "Th": 1.81}, "method": "Learned potentials made this structure. NEP89 quenched the two films, and PET-MAD relaxed them, and then, with every mass set to 25 u, melted the middle of the stack at 5000 K, held it at 3200 K for 4.5 ps, cooled it to 1400 K in 9 ps and then to 100 K, and relaxed it. r²SCAN at 500 eV (PAW, Γ point, dipole correction) then relaxed it for up to 12 steps, towards 0.12 eV/Å. Atoms tagged 0 stayed where the potentials put them, and those tagged 2 moved as one body. The undoped stacks' and crystalline oxides' values were calculated beforehand in the DFT code, with the same PAW files. A threshold shift is the vacuum step of a blank, which is the same stack with a layer of HfO₂, less this stack's.", "check_against_measurements": "This method missed its check: for six elements, differences between mean shifts were 0.32 V off, where 0.25 was allowed and predicting no change gives 0.44. That supports a large change's direction, and not its size. The other quantities are unchecked. No measured shift was compared for Be. No measured shift was compared for Th.", "limits": "There is no silicon channel, gate metal or fixed charge, and the layer was put at the interface by hand. The potentials have no explicit long-range electrostatics. PET-MAD's energies favour large dipoles more than r²SCAN's do, so it probably exaggerates differences between layers. The slab's free faces can set its gap. The melt's height is fixed by an assumed volume for each oxide, which the added thickness mostly repeats.", "note": "This is one small glass. Its step scatters from glass to glass by 0.6 to 1.2 V, depending on the layer, so only the mean of many is a prediction. A state's shares are as the DFT code divides it among the atoms, and another division would give other shares.", "zero_of_the_shifts": "The blank only adds HfO₂ to HfO₂, which should shift nothing, yet its vacuum step lies 0.26 ± 0.05 V from that of the stack with no layer, for an unknown cause. So the zero of these shifts is unsure by about that much, and those from the blank were mostly more negative than the measured ones. This layer's mean shift is negative from the blank and positive from the stack with no layer, so the calculation doesn't show which way it moves a threshold.", "threshold_shift_of_all_cells_V": {"mean": -0.109, "standard_error": 0.065, "cells": 127, "mean_from_the_stack_with_no_layer": 0.157}, "r2SCAN": {"vacuum_step_hafnia_less_silica_eV": -1.474, "slab_gap_eV": 4.027, "highest_filled_state_shares": {"Si": 0.0, "O": 0.95, "Hf": 0.05, "Be": 0.0, "Th": 0.0}, "lowest_empty_state_shares": {"Si": 0.0, "O": 0.39, "Hf": 0.59, "Be": 0.0, "Th": 0.02}, "threshold_shift_V": -0.006, "largest_force_left_eV_per_angstrom": 0.058, "dopants": {"Be": {"effective_coordination_number": 3.23, "oxygen_bond_angstrom": 1.566, "share_of_its_oxygens_on_Si": 0.62, "share_of_its_oxygens_on_Hf": 0.5}, "Th": {"effective_coordination_number": 5.03, "oxygen_bond_angstrom": 2.289, "share_of_its_oxygens_on_Si": 0.1, "share_of_its_oxygens_on_Hf": 0.9}}, "Si_O_Si_bridges": 40, "oxygens_on_one_Si": 16, "O_O_bonds": 0}, "structure_from_the_learned_potentials": {"cell_angstrom": [10.5, 10.5, 28.0], "elements": "Si O Si O O O O O O Si O O Si O O O Si O O O Si O O O Si O O O O O Si O Si Si Si Si Si Si O O O O O Si Si O O O Si O O Si O Si Si O O Si O Si O O O O Si O O O O O Si O O Hf O O O O O O O O Hf Hf O Hf O O Hf O O O O O O O O O Hf Hf Hf Hf Hf Hf Hf O Hf O O O O O Hf Hf Hf Hf O O O Hf O O O Hf O O O Hf O O O O O Hf Hf O O O O Hf O Hf O O O Be O O O O O Th Be Be O Be Th O O Be O Be", "tags": "001010011000010001111111000001010000111000110110110101100110010001101110211221221112112121212112221212111221111211212211222211222212122112121221111111111111111111", "positions_angstrom": [[4.132, 8.754, 5.832], [2.688, 8.373, 5.131], [0.025, 9.039, 12.542], [7.721, 10.191, 6.194], [7.898, 9.904, 10.911], [3.812, 10.216, 6.44], [1.936, 1.716, 5.951], [4.186, 2.595, 10.174], [3.773, 8.728, 12.496], [5.612, 3.394, 6.544], [0.353, 2.418, 8.041], [10.269, 0.332, 6.547], [8.254, 7.881, 8.368], [9.393, 2.934, 10.197], [8.756, 3.938, 7.803], [3.432, 5.638, 8.251], [9.342, 2.672, 8.634], [1.797, 1.702, 10.5], [2.208, 6.547, 12.303], [6.584, 1.693, 9.999], [4.075, 8.924, 10.879], [6.17, 4.154, 10.751], [5.632, 7.107, 14.264], [1.353, 6.218, 9.795], [0.407, 1.832, 6.502], [3.043, 1.366, 8.22], [9.001, 9.326, 8.351], [4.945, 4.82, 6.121], [0.233, 7.231, 5.452], [0.008, 7.763, 11.513], [9.237, 6.753, 5.891], [3.287, 7.905, 9.877], [8.638, 3.799, 6.176], [2.546, 6.866, 8.876], [3.883, 5.871, 6.696], [1.753, 7.31, 5.978], [0.891, 6.387, 11.34], [7.012, 6.726, 13.561], [3.719, 10.437, 10.407], [9.83, 2.774, 5.675], [2.514, 5.866, 5.8], [5.71, 3.415, 8.149], [2.57, 1.304, 12.99], [3.204, 0.995, 14.426], [7.04, 8.724, 5.974], [1.144, 8.569, 13.637], [1.582, 6.71, 16.705], [8.46, 1.379, 8.156], [5.698, 2.98, 9.723], [9.197, 9.358, 13.352], [4.424, 7.41, 6.721], [7.191, 8.468, 10.943], [5.634, 8.903, 5.17], [6.179, 1.846, 14.302], [1.29, 1.369, 11.99], [9.16, 6.843, 7.514], [8.917, 5.226, 5.463], [3.217, 1.361, 9.814], [7.889, 7.461, 9.859], [3.354, 1.25, 6.652], [6.888, 8.104, 7.496], [0.18, 4.985, 11.828], [7.098, 3.296, 5.879], [4.581, 2.198, 6.14], [8.854, 0.055, 7.306], [4.415, 5.044, 12.491], [7.62, 1.157, 14.084], [1.863, 7.658, 7.598], [5.633, 8.668, 10.592], [6.353, 2.611, 15.727], [5.779, 4.288, 12.323], [8.114, 7.74, 5.228], [9.171, 1.534, 22.815], [8.64, 10.193, 15.019], [2.715, 5.11, 19.255], [6.362, 1.531, 22.865], [9.172, 5.036, 22.813], [2.641, 1.996, 15.542], [1.432, 3.282, 21.054], [3.927, 8.532, 22.816], [2.71, 8.433, 19.218], [10.356, 4.202, 14.582], [4.663, 8.762, 14.726], [10.466, 10.281, 22.442], [0.069, 5.349, 18.986], [9.663, 3.516, 18.776], [3.922, 1.539, 22.811], [4.524, 8.835, 16.87], [7.799, 1.533, 21.342], [7.842, 8.62, 19.165], [3.963, 6.782, 20.856], [7.587, 7.368, 17.059], [9.178, 8.534, 22.816], [0.395, 2.665, 12.424], [3.328, 4.288, 16.773], [3.919, 5.036, 22.817], [6.361, 5.032, 22.866], [3.957, 3.289, 20.856], [1.203, 1.532, 16.887], [5.216, 6.783, 22.442], [1.441, 8.573, 15.681], [2.551, 5.034, 21.34], [3.691, 3.487, 18.541], [1.55, 6.724, 18.747], [6.554, 9.059, 17.331], [6.682, 3.283, 21.053], [10.469, 6.783, 22.438], [0.726, 3.505, 17.102], [3.027, 7.524, 14.731], [9.359, 5.814, 16.712], [0.541, 10.442, 11.903], [9.208, 3.282, 20.859], [1.698, 4.783, 15.849], [6.792, 1.916, 17.725], [7.799, 5.033, 21.342], [8.825, 6.657, 18.617], [9.211, 10.281, 20.858], [1.112, 5.033, 22.863], [2.889, 9.993, 14.934], [3.584, 10.067, 18.423], [1.112, 1.532, 22.869], [6.368, 8.534, 22.868], [6.685, 10.282, 21.05], [5.212, 3.283, 22.44], [0.152, 1.635, 18.701], [7.307, 7.694, 12.337], [6.687, 6.784, 21.055], [5.219, 10.281, 22.44], [1.435, 10.283, 21.054], [3.962, 10.28, 20.859], [5.577, 3.257, 18.408], [9.212, 6.784, 20.856], [2.145, 4.521, 13.888], [2.554, 8.534, 21.342], [2.548, 1.533, 21.343], [8.051, 1.577, 19.256], [8.468, 3.109, 17.198], [1.438, 6.785, 21.048], [10.457, 7.993, 18.701], [10.462, 3.282, 22.442], [2.92, 1.557, 18.648], [7.804, 8.533, 21.343], [1.119, 8.531, 22.865], [5.528, 0.256, 18.198], [8.264, 6.628, 14.583], [10.236, 3.555, 11.265], [5.854, 2.847, 13.081], [10.278, 0.717, 15.807], [6.99, 5.118, 13.127], [7.947, 0.056, 17.071], [6.665, 9.321, 15.316], [9.616, 10.148, 18.618], [3.039, 5.327, 12.925], [8.828, 7.198, 15.96], [4.864, 0.806, 14.343], [7.507, 0.673, 10.339], [8.391, 4.357, 15.332], [8.051, 4.925, 19.231], [1.795, 10.002, 17.278], [0.724, 4.075, 13.262], [9.858, 8.508, 15.905], [2.567, 7.836, 13.187]]}, "structure_after_r2SCAN": {"cell_angstrom": [10.5, 10.5, 28.0], "elements": "Si O Si O O O O O O Si O O Si O O O Si O O O Si O O O Si O O O O O Si O Si Si Si Si Si Si O O O O O Si Si O O O Si O O Si O Si Si O O Si O Si O O O O Si O O O O O Si O O Hf O O O O O O O O Hf Hf O Hf O O Hf O O O O O O O O O Hf Hf Hf Hf Hf Hf Hf O Hf O O O O O Hf Hf Hf Hf O O O Hf O O O Hf O O O Hf O O O O O Hf Hf O O O O Hf O Hf O O O Be O O O O O Th Be Be O Be Th O O Be O Be", "tags": "001010011000010001111111000001010000111000110110110101100110010001101110211221221112112121212112221212111221111211212211222211222212122112121221111111111111111111", "positions_angstrom": [[4.132, 8.754, 5.832], [2.688, 8.373, 5.131], [-0.078, 9.017, 12.466], [7.721, 10.191, 6.194], [7.85, 9.845, 10.901], [3.812, 10.216, 6.44], [1.936, 1.716, 5.951], [4.163, 2.581, 10.179], [3.676, 8.72, 12.486], [5.612, 3.394, 6.544], [0.353, 2.418, 8.041], [10.269, 0.332, 6.547], [8.254, 7.881, 8.368], [9.348, 2.913, 10.196], [8.756, 3.938, 7.803], [3.432, 5.638, 8.251], [9.342, 2.672, 8.634], [1.753, 1.674, 10.458], [2.127, 6.542, 12.254], [6.53, 1.624, 9.947], [4.03, 8.919, 10.883], [6.164, 4.097, 10.732], [5.492, 7.045, 14.166], [1.326, 6.204, 9.754], [0.407, 1.832, 6.502], [3.043, 1.366, 8.22], [9.001, 9.326, 8.351], [4.945, 4.82, 6.121], [0.233, 7.231, 5.452], [-0.079, 7.736, 11.442], [9.237, 6.753, 5.891], [3.249, 7.91, 9.88], [8.638, 3.799, 6.176], [2.546, 6.866, 8.876], [3.883, 5.871, 6.696], [1.753, 7.31, 5.978], [0.823, 6.368, 11.281], [6.892, 6.653, 13.515], [3.702, 10.432, 10.406], [9.83, 2.774, 5.675], [2.514, 5.866, 5.8], [5.71, 3.415, 8.149], [2.478, 1.212, 12.927], [3.087, 0.921, 14.373], [7.04, 8.724, 5.974], [1.028, 8.549, 13.572], [1.444, 6.667, 16.638], [8.46, 1.379, 8.156], [5.675, 2.937, 9.7], [9.096, 9.34, 13.279], [4.424, 7.41, 6.721], [7.144, 8.41, 10.929], [5.634, 8.903, 5.17], [6.038, 1.784, 14.228], [1.209, 1.328, 11.928], [9.16, 6.843, 7.514], [8.917, 5.226, 5.463], [3.194, 1.352, 9.81], [7.853, 7.426, 9.838], [3.354, 1.25, 6.652], [6.888, 8.104, 7.496], [0.127, 4.962, 11.778], [7.098, 3.296, 5.879], [4.581, 2.198, 6.14], [8.854, 0.055, 7.306], [4.317, 5.012, 12.381], [7.476, 1.095, 13.996], [1.863, 7.658, 7.598], [5.582, 8.624, 10.622], [6.206, 2.543, 15.651], [5.67, 4.23, 12.27], [8.114, 7.74, 5.228], [8.997, 1.486, 22.727], [8.496, 10.137, 14.95], [2.55, 5.059, 19.166], [6.188, 1.483, 22.777], [8.998, 4.988, 22.724], [2.51, 1.933, 15.47], [1.258, 3.234, 20.965], [3.753, 8.484, 22.728], [2.541, 8.395, 19.135], [10.284, 4.169, 14.515], [4.531, 8.696, 14.657], [10.292, 10.232, 22.354], [-0.093, 5.306, 18.924], [9.52, 3.473, 18.702], [3.748, 1.49, 22.723], [4.377, 8.762, 16.816], [7.625, 1.485, 21.254], [7.671, 8.575, 19.086], [3.789, 6.733, 20.768], [7.454, 7.33, 16.977], [9.004, 8.486, 22.727], [0.338, 2.63, 12.389], [3.204, 4.246, 16.685], [3.745, 4.988, 22.728], [6.187, 4.984, 22.778], [3.783, 3.241, 20.768], [1.059, 1.511, 16.813], [5.042, 6.734, 22.354], [1.294, 8.526, 15.622], [2.377, 4.986, 21.252], [3.544, 3.446, 18.452], [1.398, 6.677, 18.675], [6.399, 8.997, 17.262], [6.508, 3.235, 20.964], [10.295, 6.735, 22.349], [0.599, 3.476, 17.024], [2.89, 7.457, 14.672], [9.23, 5.77, 16.655], [0.436, 10.414, 11.81], [9.034, 3.233, 20.77], [1.585, 4.759, 15.762], [6.636, 1.862, 17.644], [7.625, 4.985, 21.253], [8.668, 6.606, 18.545], [9.037, 10.233, 20.77], [0.938, 4.985, 22.775], [2.762, 9.929, 14.892], [3.424, 10.017, 18.326], [0.938, 1.484, 22.781], [6.194, 8.486, 22.779], [6.511, 10.234, 20.962], [5.038, 3.235, 22.352], [-0.0, 1.584, 18.614], [7.268, 7.596, 12.298], [6.513, 6.736, 20.967], [5.045, 10.233, 22.352], [1.261, 10.235, 20.965], [3.788, 10.231, 20.771], [5.428, 3.207, 18.324], [9.038, 6.736, 20.767], [2.081, 4.497, 13.816], [2.38, 8.486, 21.254], [2.374, 1.485, 21.254], [7.884, 1.526, 19.171], [8.318, 3.064, 17.127], [1.264, 6.736, 20.96], [10.297, 7.943, 18.633], [10.288, 3.233, 22.354], [2.761, 1.519, 18.524], [7.63, 8.485, 21.255], [0.945, 8.483, 22.777], [5.362, 0.222, 18.098], [8.128, 6.568, 14.548], [10.19, 3.536, 11.248], [5.683, 2.782, 13.018], [10.116, 0.674, 15.754], [6.864, 5.04, 13.109], [7.794, -0.002, 16.997], [6.53, 9.253, 15.242], [9.468, 10.091, 18.537], [2.962, 5.324, 12.868], [8.694, 7.144, 15.909], [4.743, 0.728, 14.289], [7.45, 0.612, 10.328], [8.298, 4.295, 15.274], [7.888, 4.875, 19.139], [1.612, 9.954, 17.205], [0.668, 4.047, 13.218], [9.713, 8.454, 15.839], [2.449, 7.82, 13.148]]}, "run_times": ["melt and quench of 2 cells with the learned potential PET-MAD, 64 runs (162 atoms): 2,350 to 7,315 s each on 4 vCPUs (AMD EPYC, Intel Xeon).", "r²SCAN relaxation, 128 runs (162 atoms): 141 to 1,270 s each on 16 vCPUs (AMD EPYC, Intel Xeon).", "HSE06 single point, 4 runs (162 atoms): 645 to 1,052 s each on 16 vCPUs (AMD EPYC, Intel Xeon)."]}